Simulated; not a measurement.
{"guest": "In", "face": "W(100)", "about": "In in place of W, from the face inwards. That bears on whether it gathers at the face of a growing film of W, or is buried in it.", "method": "Plane-wave PAW DFT in VASP 6.6.1, with its usual datasets at 450 eV. rev-vdW-DF2 made the structures, from the proposals of the learned potential PET-MAD. RPBE, BEEF-vdW and r²SCAN+rVV10 are single points on those, with all lengths scaled to each one's own lattice. The face is an ideal one, in a small cell with no other defect, and energies are electronic unless they say otherwise. The slab is W56, 9.4 Å thick with its lowest 16 atoms held, in a cell of 0.81 nm² by 23 Å. Its k-mesh is 3×3 for structures and 4×4 shifted for energies, which are extrapolated from a Gaussian smearing of 0.2 eV, and have a dipole correction. The slab's runs have no spin, and each state was tested for a magnet from one start in rev-vdW-DF2. Against rev-vdW-DF2's, lengths are +0.8% in RPBE, +0.5% in BEEF-vdW, -0.1% in r²SCAN+rVV10. The guest is counted from InH3 less 3/2 H2, in the gas, and the atom that it replaces from solid W.", "search": "One W atom was replaced in each of 4 of its planes. At each site, PET-MAD relaxed 32 starts up to 1.5 Å off the site, and DFT the lowest one or two that stayed within 2.4 Å of it and left the other atoms on theirs. Any structure in which whole planes of the film had slid was set aside, even if lower, since these values are for the unfaulted film. The guest may be lower between the atoms, on top of the face, or where a neighbour has filled the site, none of which is sought here, and nor is any barrier.", "known_errors": ["Our check against measurements, mostly quoted ones, had only lone atoms in pure metals, with no halogen and only two on a lattice site. It added the interstitials' zero-point energies. For the deepest H's energy against the enthalpy of solution in the bulk, in 14 cases (H), rev-vdW-DF2 was off by a mean 0.11 eV (24% of their mean size), and by 21% in the changes between them, which met our mark. The first figure is 42% in RPBE, 52% in BEEF-vdW and 23% in r²SCAN+rVV10. For the face's state against the deepest, beside the enthalpy of segregation, in 15 cases (C, S, Si and H), rev-vdW-DF2 was off by a mean 0.29 eV (23% of their mean size), and by 56% in the changes between them, which missed our mark. The first figure is 25% in RPBE, 25% in BEEF-vdW and 30% in r²SCAN+rVV10. Those on a lattice site were off by 0.70 eV (50%) and 0.75 eV (79%), against measurements that we had marked beforehand as weak.", "In random samples, the differences between a case's states and tops moved by a mean 0.01 eV (1% of their mean size) and at most 0.10 eV, in 174 cases, with two more k-points each way in rev-vdW-DF2. Lone atoms' formation energies then moved by a mean 0.01 eV (1% of their mean size) and at most 0.14 eV, in 171 cases. The Bader charges' grid wasn't tested.", "Our DFT code, a second code with its own datasets, differed on the energies between states and tops by a mean 0.02 eV (1% of their mean size) and at most 0.14 eV, in 122 cases, and in r²SCAN+rVV10 by a mean 0.02 eV (1% of their mean size) and at most 0.15 eV, in 122 cases. It didn't repeat the formation energies.", "On lattice sites, a larger slab moved those differences in rev-vdW-DF2 by a mean 0.11 eV (13% of their mean size) and at most 0.53 eV, in 18 cases, and the formation energies by a mean 0.09 eV (5% of their mean size) and at most 0.59 eV, in 20 cases.", "Between the atoms, a larger slab moved those differences in rev-vdW-DF2 by a mean 0.08 eV (4% of their mean size) and at most 0.37 eV, in 9 cases, and the formation energies by a mean 0.05 eV (4% of their mean size) and at most 0.20 eV, in 9 cases.", "With three times the starts, on the same potential, 1 of 119 states and 1 of 15 tops were new or over 0.05 eV lower."], "sites": [{"site_under_the_outermost_atoms_Å": 0.0, "the_guest_lies": "in the site", "formation_energy_eV": {"rev-vdW-DF2": -3.61, "RPBE": -3.02, "BEEF-vdW": -3.41, "r²SCAN+rVV10": -3.49, "range": "0.59 eV, 17% of their mean size", "signs": "agree"}, "energy_over_that_at_4.6_Å_eV": {"rev-vdW-DF2": -3.76, "RPBE": -3.69, "BEEF-vdW": -3.78, "r²SCAN+rVV10": -3.63, "range": "0.15 eV, 4% of their mean size", "signs": "agree"}, "in_rev-vdW-DF2": {"move_off_the_site_Å": 0.58, "height_over_the_clean_face's_outermost_atoms_Å": 0.53, "nearest_neighbours_Å": {"W": [3.01, 3.01, 3.01, 3.01, 3.23, 3.24, 3.24, 3.25, 3.57]}, "bader_charge_e": 0.05, "largest_move_of_a_film_atom_Å": 0.27, "it_and_its_neighbours_Å": "In 0.00 0.00 0.53; W 0.00 2.25 -1.46; W 2.26 0.00 -1.46; W -2.26 0.00 -1.46; W 0.00 -2.26 -1.46; W 2.25 2.25 -0.06; W 2.25 -2.25 -0.06; W -2.26 2.25 -0.06; W -2.26 -2.26 -0.06; W 0.00 0.00 -3.04"}}, {"site_under_the_outermost_atoms_Å": 1.5, "the_guest_lies": "in the site", "formation_energy_eV": {"rev-vdW-DF2": -0.7, "RPBE": -0.19, "BEEF-vdW": -0.5, "r²SCAN+rVV10": -0.71, "range": "0.52 eV, 99% of their mean size", "signs": "agree"}, "energy_over_that_at_4.6_Å_eV": {"rev-vdW-DF2": -0.85, "RPBE": -0.85, "BEEF-vdW": -0.88, "r²SCAN+rVV10": -0.85, "range": "0.03 eV, 3% of their mean size", "signs": "agree"}, "in_rev-vdW-DF2": {"move_off_the_site_Å": 0.52, "height_over_the_clean_face's_outermost_atoms_Å": -0.96, "nearest_neighbours_Å": {"W": [2.95, 2.95, 2.95, 2.95, 3.07, 3.07, 3.07, 3.07, 3.15, 3.15, 3.16, 3.16]}, "bader_charge_e": 0.0, "largest_move_of_a_film_atom_Å": 0.77, "it_and_its_neighbours_Å": "In 0.00 0.00 -0.96; W 2.75 0.01 0.12; W -0.01 -2.75 0.12; W -2.75 -0.01 0.12; W 0.01 2.75 0.12; W -2.22 0.00 -3.08; W 0.00 2.22 -3.08; W 0.00 -2.22 -3.08; W 2.22 0.00 -3.08; W -2.20 2.20 -1.43; W 2.21 -2.20 -1.43; W -2.21 -2.21 -1.43; W 2.21 2.21 -1.43"}}, {"site_under_the_outermost_atoms_Å": 3.1, "the_guest_lies": "in the site", "formation_energy_eV": {"rev-vdW-DF2": -0.2, "RPBE": 0.3, "BEEF-vdW": 0.01, "r²SCAN+rVV10": -0.22, "range": "0.52 eV, 285% of their mean size", "signs": "differ"}, "energy_over_that_at_4.6_Å_eV": {"rev-vdW-DF2": -0.35, "RPBE": -0.36, "BEEF-vdW": -0.37, "r²SCAN+rVV10": -0.36, "range": "0.02 eV, 6% of their mean size", "signs": "agree"}, "in_rev-vdW-DF2": {"move_off_the_site_Å": 0.01, "height_over_the_clean_face's_outermost_atoms_Å": -3.07, "nearest_neighbours_Å": {"W": [2.78, 2.79, 2.79, 2.81, 2.81, 2.82, 2.82, 2.85, 3.07, 3.13, 3.13, 3.14, 3.2, 3.2]}, "bader_charge_e": 0.12, "largest_move_of_a_film_atom_Å": 0.09, "it_and_its_neighbours_Å": "In 0.00 0.00 -3.07; W 2.27 0.00 -4.67; W -0.03 -2.29 -4.67; W -0.03 2.29 -4.67; W -2.32 0.00 -4.66; W -2.27 0.00 -1.41; W -0.07 2.28 -1.41; W -0.07 -2.28 -1.41; W 2.31 0.00 -1.41; W 0.22 0.00 0.00; W 2.19 -2.24 -3.06; W 2.19 2.24 -3.06; W -0.03 0.00 -6.21; W -2.29 -2.24 -3.06; W -2.29 2.24 -3.06"}}, {"site_under_the_outermost_atoms_Å": 4.6, "the_guest_lies": "in the site", "formation_energy_eV": {"rev-vdW-DF2": 0.16, "RPBE": 0.67, "BEEF-vdW": 0.38, "r²SCAN+rVV10": 0.14, "range": "0.53 eV, 157% of their mean size", "signs": "agree"}, "in_rev-vdW-DF2": {"move_off_the_site_Å": 0.02, "height_over_the_clean_face's_outermost_atoms_Å": -4.63, "nearest_neighbours_Å": {"W": [2.8, 2.8, 2.81, 2.81, 2.81, 2.81, 2.82, 2.82, 3.15, 3.15, 3.15, 3.17, 3.17, 3.18]}, "bader_charge_e": 0.06, "largest_move_of_a_film_atom_Å": 0.08, "it_and_its_neighbours_Å": "In 0.00 0.00 -4.63; W 2.28 0.00 -3.01; W -2.28 0.00 -6.26; W 0.01 -2.29 -6.26; W 0.01 2.29 -6.26; W 0.03 -2.30 -3.01; W 0.03 2.30 -3.01; W -2.31 0.00 -3.01; W 2.30 0.00 -6.26; W -0.03 0.00 -1.49; W -2.22 -2.23 -4.63; W -2.22 2.23 -4.63; W 2.25 -2.24 -4.63; W 2.25 2.24 -4.63; W 0.01 0.00 -7.81"}}], "run_times": ["rev-vdW-DF2 single points on a crystal at several volumes in VASP (1 atoms): 403 s on 16 vCPUs (AMD EPYC).", "RPBE single points on a crystal at several volumes in VASP (1 atoms): 21 s on 16 vCPUs (AMD EPYC).", "BEEF-vdW single points on a crystal at several volumes in VASP (1 atoms): 228 s on 16 vCPUs (Intel Xeon).", "r²SCAN+rVV10 single points on a crystal at several volumes in VASP (1 atoms): 94 s on 16 vCPUs (AMD EPYC).", "a search with the learned potential PET-MAD, 5 runs (56 atoms): 40 to 112 s each on 16 vCPUs (AMD EPYC).", "rev-vdW-DF2 relaxation of a slab in VASP, with the learned potential PET-MAD choosing the steps, 6 runs (56 atoms): 987 to 2,569 s each on 16 vCPUs (AMD EPYC, Intel Xeon).", "rev-vdW-DF2 single point on a slab in VASP, with Bader's charges by critic2, 5 runs (56 atoms): 768 to 1,073 s each on 16 vCPUs (AMD EPYC, Intel Xeon).", "RPBE, BEEF-vdW and r²SCAN+rVV10 single points on a slab in VASP, 5 runs (56 atoms): 2,925 to 6,274 s each on 16 vCPUs (AMD EPYC, Intel Xeon).", "rev-vdW-DF2 test for spin in VASP, 5 runs (56 atoms): 1,973 to 3,902 s each on 16 vCPUs (AMD EPYC).", "rev-vdW-DF2 relaxation of a molecule, and its single points in four functionals, in VASP, 2 runs (2 to 4 atoms): 132 to 344 s each on 16 vCPUs (AMD EPYC)."]}